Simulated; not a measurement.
{"material": "I4/mmm In(110) on F-43m SiC(110)", "family": "metals on semiconductors and insulators", "design": {"substrate": "SiC", "film": "In", "fit": 1}, "method": "One abrupt interface between two stoichiometric slabs in vacuum, at 0 K, with the film strained to the substrate. Indices are on the axes of each space group's standard setting. Each crystal was relaxed beforehand in r²SCAN+rVV10 in VASP. The learned potential PET-MAD ranked its faces and endings, and with D3 chose the arrangement, and but for magnetic metals and some other magnets set the film's thinning and inner displacements and each slab's far face, which DFT holds as they are. r²SCAN+rVV10 in our DFT code (PAW, 480 eV, dipole correction) relaxed up to 6 Å on each side of the interface, and the same atoms of each slab alone, for up to three pairs of endings. The values are those of the pair with the highest work of separation less the cost of its two cuts, which is the potential's less what the bare slabs gain in DFT. Band edges are those of the unstrained bulk crystals in HSE06, plus any spin–orbit shift from r²SCAN in VASP, lined up by the atoms' potentials in each slab's middle, and followed to the interface along any field there.", "check_against_measurements": {"summary": "The barriers were compared with published measurements on 249 pairs, whatever face was measured and with a pair's two barriers related by its measured gap, and were 0.45 eV off for electrons and 0.53 for holes (root mean square), with the largest misses on wide gaps. Their differences between two substrates under one metal beat predicting none, though for electrons only narrowly without the gaps of over 5 eV, but those between two metals on one substrate didn't: they were 0.44 eV off against 0.38, though 70% of those measured at 0.2 eV or more had the right sign. The works were compared with those of 62 pairs, mostly from liquid drops on ceramics or glass and then raised by 28% (the median by which the solid metals' calculated surface energies exceed their liquids' measured surface tensions), and were 0.76 J/m² too high on average, most of all on nitrides, SiC and diamond, and their differences were worse than predicting none (1.04 against 0.54 J/m²). The dipole is unchecked. Where two metals' barriers were calculated to differ by 0.65 eV or more, the measured difference was typically a third of that, so a ranking of metals is the calculation's, and may not hold in real contacts. The 25 electron barriers that were calculated at 0.6 eV or less, with 1.5 eV or more for holes, were 0.5 eV too low on average. About a fifth of the library was added after this comparison: most of its magnets, ordered alloys and semimetals, every crystal of over 24 atoms, and those with Pr, Nd or a noble gas. Eleven electron barriers with those metals, seven of them Cr's, were then 0.77 eV off, or 0.43 without Cr on BN, which was 2.2 eV too low. Three more were stopped unfinished.", "properties": {"electron barrier": {"bar": "missed, with an error in a change of substrate of 0.63 eV, against a bar of 0.40 and 1.31 for predicting no change", "least_change_taken_as_resolved": "0.65 eV"}, "hole barrier": {"bar": "missed, with an error in a change of substrate of 0.80 eV, against a bar of 0.40 and 1.71 for predicting no change", "least_change_taken_as_resolved": "0.8 eV"}}, "failed": {"a barrier's change between two metals on one substrate": "an error of 0.44 eV, against a bar of 0.40 and 0.38 for predicting no change", "work of separation": "an error in a change of 1.04 J/m², against a bar of 0.45 and 0.54 for predicting no change"}}, "warnings": ["Nothing tests how far the two crystals would react in time, or whether this interface could be grown. Other faces, endings or oxygen contents can give very different values."], "caution": "Some of these results are doubtful; see the notes after them.", "substrate": {"formula": "SiC", "space_group": "F-43m", "face": "(110)", "cells_in_the_ending": 1, "outer_planes_before_relaxing": "SiC, SiC at 1.5 Å", "on_the_relaxed_bare_face": "each element's outermost atom lies at a depth of 0.0 Å for C and 0.2 Å for Si", "hse06_gap_eV": 2.22, "r2scan_rvv10_gap_without_spin_orbit_coupling_eV": 1.68, "spin_orbit_coupling_included": false, "bare_ionisation_energy_eV": 6.72, "bare_electron_affinity_eV": 4.49}, "film": {"formula": "In", "space_group": "I4/mmm", "face": "(110)", "cells_in_the_ending": 1, "outer_planes_before_relaxing": "In, In at 2.3 Å", "note": "The lattice lengths are the unstrained crystal's, and the bare levels the strained film's.", "bare_work_function_eV": 4.13}, "fit": "6 cells of In(110) on 5 of SiC(110), with [1-13] along [1-11], in 66.9 Å² and 150 atoms; the film is strained by +3.1% and −2.1% in the plane and −0.9% along its normal", "values": {"electron_barrier_eV": 0.61, "hole_barrier_eV": 1.61, "work_of_separation_J_per_m2": 1.86, "shortest_distance_across_A": 2.27, "interface_dipole_eV": -0.97}, "standard_errors": {}, "definitions": {"electron_barrier_eV": "The substrate's conduction edge less the Fermi level.", "hole_barrier_eV": "The Fermi level less the substrate's valence edge.", "work_of_separation_J_per_m2": "The energy to part the interface into two relaxed slabs, with the film still strained.", "shortest_distance_across_A": "The shortest distance between an atom of the substrate and one of the film.", "interface_dipole_eV": "How far joining raises the film's levels against the substrate's, from where a common vacuum level puts them."}, "search": ["the learned potential PET-MAD, with D3's dispersion, relaxed 32 placings, and has a work of separation of 1.90 J/m² for this one", "SiC ends, before relaxing and in one cell of its face, in SiC, SiC at 1.5 Å"], "other_endings": [], "bonding": "shortest distance across 2.27 Å (In–C, the film's atom first); contacts within 1.17 times their covalent radii and 0.7 Å of both atoms' shortest: In–C 7.5 per nm² at 2.27–2.29 Å, In–Si 6.0 per nm² at 2.80–2.89 Å", "structure": {"cell_A": [[-6.152, 4.35, 0.0], [-3.076, -8.701, 0.0], [0.0, 0.0, 43.2]], "symbols": "Si C Si C Si C Si C Si C Si C Si C Si C Si C Si C Si C Si C Si C Si C Si C Si C Si C Si C Si C Si C Si C Si C Si C Si C Si C Si C Si C Si C Si C Si C Si C Si C Si C Si C Si C Si C Si C Si C Si C Si C Si C Si C Si C Si C Si C Si C Si C Si C Si C Si C Si C Si C Si C Si C Si C Si C Si C Si C Si C Si C In In In In In In In In In In In In In In In In In In In In In In In In In In In In In In", "substrate_atoms": 120, "positions_from_the_learned_potential_A": [[-4.62, -2.4, 7.57], [-6.15, -3.22, 7.33], [-6.15, -4.35, 8.8], [-4.62, -1.06, 8.84], [-4.62, -2.18, 10.41], [-6.15, -3.27, 10.38], [-6.15, -4.35, 11.92], [-4.62, -1.08, 11.93], [-4.61, -2.18, 13.46], [-6.15, -3.26, 13.46], [-6.15, -4.35, 15.0], [-4.61, -1.09, 15.0], [-4.61, -2.18, 16.54], [-6.15, -3.26, 16.54], [-6.15, -4.35, 18.08], [-4.61, -1.09, 18.08], [-4.61, -2.18, 19.61], [-6.15, -3.26, 19.61], [-6.15, -4.35, 21.14], [-4.61, -1.09, 21.14], [-4.61, -2.18, 22.68], [-6.15, -3.26, 22.68], [-6.14, -4.39, 24.18], [-4.61, -1.1, 24.19], [-4.62, 1.95, 7.57], [-6.15, 1.13, 7.33], [-6.15, 0.0, 8.8], [-7.69, -5.41, 8.84], [-4.62, 2.17, 10.41], [-6.15, 1.08, 10.38], [-6.15, 0.0, 11.92], [-7.69, -5.43, 11.93], [-4.61, 2.18, 13.46], [-6.15, 1.09, 13.46], [-6.15, 0.0, 15.0], [-4.61, 3.26, 15.0], [-4.61, 2.18, 16.54], [-6.15, 1.09, 16.54], [-6.15, -0.0, 18.08], [-7.69, -5.44, 18.08], [-4.61, 2.17, 19.61], [-6.15, 1.09, 19.62], [-6.15, -0.0, 21.15], [-4.62, 3.26, 21.14], [-4.62, 2.18, 22.69], [-6.15, 1.09, 22.71], [-6.14, -0.08, 24.2], [-7.69, -5.41, 24.21], [-1.54, -2.4, 7.57], [-3.08, -3.22, 7.33], [-3.08, -4.35, 8.8], [-1.54, -1.06, 8.84], [-1.54, -2.18, 10.41], [-3.08, -3.27, 10.38], [-3.08, -4.35, 11.92], [-1.54, -1.08, 11.93], [-1.54, -2.18, 13.46], [-3.08, -3.26, 13.46], [-3.08, -4.35, 15.0], [-1.54, -1.09, 15.0], [-1.54, -2.18, 16.54], [-3.08, -3.26, 16.54], [-3.08, -4.35, 18.08], [-1.54, -1.09, 18.08], [-1.54, -2.18, 19.61], [-3.08, -3.26, 19.61], [-3.07, -4.36, 21.14], [-1.54, -1.09, 21.15], [-1.54, -2.18, 22.69], [-3.07, -3.26, 22.68], [-3.07, -4.39, 24.2], [-1.54, -1.06, 24.18], [-4.62, -6.75, 7.57], [-3.08, 1.13, 7.33], [-3.08, 0.0, 8.8], [-4.62, -5.41, 8.84], [-4.62, -6.53, 10.41], [-3.08, 1.08, 10.38], [-3.08, 0.0, 11.92], [-4.62, -5.43, 11.93], [-4.61, -6.53, 13.46], [-3.08, 1.09, 13.46], [-3.08, 0.0, 15.0], [-4.61, -5.44, 15.0], [-4.61, -6.53, 16.54], [-3.08, 1.09, 16.54], [-3.08, 0.0, 18.08], [-4.61, -5.44, 18.08], [-4.61, -6.53, 19.61], [-3.08, 1.09, 19.61], [-3.07, -0.0, 21.14], [-4.61, -5.44, 21.14], [-4.61, -6.52, 22.68], [-3.08, 1.1, 22.68], [-3.09, -0.04, 24.16], [-4.61, -5.43, 24.21], [-7.69, -2.4, 7.57], [-3.08, -7.57, 7.33], [-3.08, -8.7, 8.8], [-7.69, -1.06, 8.84], [-7.69, -2.18, 10.41], [-3.08, -7.62, 10.38], [-3.08, -8.7, 11.92], [-7.69, -1.08, 11.93], [-7.69, -2.18, 13.46], [-3.08, -7.61, 13.46], [-9.23, -4.35, 15.0], [-7.69, -1.09, 15.0], [-7.69, -2.18, 16.54], [-3.08, -7.61, 16.54], [0.0, 0.0, 18.08], [-7.69, -1.09, 18.08], [-7.69, -2.17, 19.61], [-3.08, -7.61, 19.61], [-0.0, -0.0, 21.14], [-7.69, -1.09, 21.15], [-7.69, -2.17, 22.69], [-3.08, -7.6, 22.68], [-6.16, 4.31, 24.18], [-7.7, -1.08, 24.22], [-5.48, -3.67, 35.87], [-6.25, -5.85, 33.54], [-5.48, -3.67, 31.23], [-5.14, -5.94, 28.58], [-4.65, -2.62, 25.93], [-7.02, -0.77, 35.87], [-7.78, -2.95, 33.54], [-7.02, -0.77, 31.23], [-7.61, -3.21, 28.9], [-6.32, -0.07, 27.39], [-3.94, -6.57, 35.87], [-1.63, -0.05, 33.54], [-3.94, -6.57, 31.23], [-1.5, -0.47, 28.55], [-4.5, -6.95, 25.94], [-3.94, 0.68, 35.87], [-4.71, -1.5, 33.54], [-3.94, 0.68, 31.23], [-4.38, -1.73, 28.85], [-4.45, 1.79, 25.88], [-5.48, 3.58, 35.87], [-6.25, 1.4, 33.54], [-5.48, 3.58, 31.23], [-4.94, 2.26, 28.71], [-7.64, -2.6, 25.99], [-2.4, -2.22, 35.87], [-3.17, -4.4, 33.54], [-2.4, -2.22, 31.23], [-2.7, -4.35, 28.87], [-1.72, -2.34, 26.04]], "relaxed_positions_A": [[-4.62, -2.4, 7.57], [-6.15, -3.22, 7.33], [-6.15, -4.35, 8.8], [-4.62, -1.06, 8.84], [-4.62, -2.18, 10.41], [-6.15, -3.27, 10.38], [-6.15, -4.35, 11.92], [-4.62, -1.08, 11.93], [-4.61, -2.18, 13.46], [-6.15, -3.26, 13.46], [-6.15, -4.35, 15.0], [-4.61, -1.09, 15.0], [-4.61, -2.18, 16.54], [-6.15, -3.26, 16.54], [-6.15, -4.35, 18.08], [-4.61, -1.09, 18.08], [-4.62, -2.17, 19.61], [-6.15, -3.26, 19.61], [-6.15, -4.35, 21.15], [-4.62, -1.09, 21.14], [-4.61, -2.17, 22.68], [-6.15, -3.26, 22.69], [-6.13, -4.38, 24.21], [-4.62, -1.1, 24.2], [-4.62, 1.95, 7.57], [-6.15, 1.13, 7.33], [-6.15, 0.0, 8.8], [-7.69, -5.41, 8.84], [-4.62, 2.17, 10.41], [-6.15, 1.08, 10.38], [-6.15, 0.0, 11.92], [-7.69, -5.43, 11.93], [-4.61, 2.18, 13.46], [-6.15, 1.09, 13.46], [-6.15, 0.0, 15.0], [-4.61, 3.26, 15.0], [-4.61, 2.18, 16.54], [-6.15, 1.09, 16.54], [-6.15, 0.0, 18.08], [-7.69, -5.44, 18.08], [-4.62, 2.18, 19.62], [-6.15, 1.09, 19.62], [-6.15, 0.0, 21.17], [-4.62, 3.26, 21.16], [-4.62, 2.19, 22.71], [-6.15, 1.1, 22.72], [-6.14, -0.06, 24.23], [-7.69, -5.41, 24.26], [-1.54, -2.4, 7.57], [-3.08, -3.22, 7.33], [-3.08, -4.35, 8.8], [-1.54, -1.06, 8.84], [-1.54, -2.18, 10.41], [-3.08, -3.27, 10.38], [-3.08, -4.35, 11.92], [-1.54, -1.08, 11.93], [-1.54, -2.18, 13.46], [-3.08, -3.26, 13.46], [-3.08, -4.35, 15.0], [-1.54, -1.09, 15.0], [-1.54, -2.18, 16.54], [-3.08, -3.26, 16.54], [-3.08, -4.35, 18.08], [-1.54, -1.09, 18.08], [-1.54, -2.17, 19.62], [-3.08, -3.26, 19.61], [-3.08, -4.35, 21.15], [-1.54, -1.09, 21.16], [-1.54, -2.18, 22.71], [-3.08, -3.26, 22.69], [-3.1, -4.4, 24.2], [-1.55, -1.07, 24.23], [-4.62, -6.75, 7.57], [-3.08, 1.13, 7.33], [-3.08, 0.0, 8.8], [-4.62, -5.41, 8.84], [-4.62, -6.53, 10.41], [-3.08, 1.08, 10.38], [-3.08, 0.0, 11.92], [-4.62, -5.43, 11.93], [-4.61, -6.53, 13.46], [-3.08, 1.09, 13.46], [-3.08, 0.0, 15.0], [-4.61, -5.44, 15.0], [-4.61, -6.53, 16.54], [-3.08, 1.09, 16.54], [-3.08, 0.0, 18.08], [-4.61, -5.44, 18.08], [-4.61, -6.53, 19.61], [-3.08, 1.09, 19.61], [-3.08, -0.0, 21.15], [-4.62, -5.44, 21.15], [-4.62, -6.53, 22.69], [-3.08, 1.1, 22.69], [-3.1, -0.04, 24.2], [-4.62, -5.45, 24.21], [-7.69, -2.4, 7.57], [-3.08, -7.57, 7.33], [-3.08, -8.7, 8.8], [-7.69, -1.06, 8.84], [-7.69, -2.18, 10.41], [-3.08, -7.62, 10.38], [-3.08, -8.7, 11.92], [-7.69, -1.08, 11.93], [-7.69, -2.18, 13.46], [-3.08, -7.61, 13.46], [-9.23, -4.35, 15.0], [-7.69, -1.09, 15.0], [-7.69, -2.18, 16.54], [-3.08, -7.61, 16.54], [0.0, 0.0, 18.08], [-7.69, -1.09, 18.08], [-7.69, -2.17, 19.62], [-3.08, -7.61, 19.62], [-0.0, -0.0, 21.16], [-7.69, -1.09, 21.16], [-7.69, -2.17, 22.7], [-3.08, -7.61, 22.7], [-6.17, 4.31, 24.22], [-7.7, -1.07, 24.24], [-5.81, -2.68, 36.08], [-6.57, -4.86, 33.75], [-5.81, -2.68, 31.44], [-5.27, -6.03, 28.59], [-4.53, -2.64, 25.87], [-7.34, 0.22, 36.08], [-8.11, -1.96, 33.75], [-7.34, 0.22, 31.44], [-7.31, -3.44, 28.82], [-6.0, -0.13, 27.49], [-4.27, -5.58, 36.08], [-1.96, 0.94, 33.75], [-4.27, -5.58, 31.44], [-1.65, -0.36, 28.63], [-4.38, -6.91, 25.96], [-4.27, 1.67, 36.08], [-5.04, -0.51, 33.75], [-4.27, 1.67, 31.44], [-4.24, -2.24, 28.83], [-4.32, 1.79, 25.93], [-5.81, 4.57, 36.08], [-6.57, 2.39, 33.75], [-5.81, 4.57, 31.44], [-5.22, 2.4, 28.77], [-7.54, -2.49, 26.02], [-2.73, -1.23, 36.08], [-3.5, -3.41, 33.75], [-2.73, -1.23, 31.44], [-2.52, -4.8, 28.75], [-1.56, -2.28, 26.16]], "largest_force_eV_per_A": 0.059}, "notes_on_the_results": {"known_limit": "Against measurements of liquid metals on crystals with a gap, this method's works of separation did worse than predicting no change. They are those of ideal, clean faces, and can be many times the measured ones, above all on diamond, SiC and nitrides. Our DFT code often warns that a k-mesh, which is shifted off Γ, lacks the crystal's symmetry. For 107 bulk crystals with that warning, the HSE06 gaps were within 0.1 eV of VASP's. Its effect on the slabs is untested. ", "warnings": ["Alone, the slab of SiC has states deep in its gap, as a face that isn't fully reconstructed does. Its bare levels, the dipole and the work may therefore be far from a real surface's, and so may the line-up where the crystals hardly bond.", "The joined cell has rearranged, moving an atom of In in In by 2.3 Å, and another search could end elsewhere.", "The calculated cell of In differs in shape from its measured one by over 5%, so the fit and the strains may not be the real crystal's.", "In the joined cell, through much of the slab of In, some distances between neighbours have changed by about 0.4 Å beyond any strain, so it may no longer have the structure that is named."]}, "run_times": ["structure search with the learned potential PET-MAD and D3 (150 atoms): 495 s on 16 vCPUs (AMD EPYC).", "r²SCAN+rVV10 potentials and edges of a bulk crystal in our DFT code (2 atoms): 6 s on 16 vCPUs (Intel Xeon).", "HSE06 band edges of a bulk crystal in our DFT code (2 atoms): 8 s on 16 vCPUs (Intel Xeon).", "r²SCAN+rVV10 relaxation of a slab in our DFT code, 3 runs (30 to 150 atoms): 35 to 342 s each on 16 vCPUs (AMD EPYC, Intel Xeon).", "r²SCAN+rVV10 single point of a slab in our DFT code, 3 runs (30 to 150 atoms): 28 to 295 s each on 16 vCPUs (AMD EPYC)."]}